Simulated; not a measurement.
{"material": "amorphous La₂Si₂O₇", "defect": "Si in place of O", "method": "These results are calculated by density functional theory, in the hybrid HSE06 unless a key names another functional. The film is modelled by 6 periodic cells, with no surface, which were chosen from 8 for a low energy, a wide gap and few dangling bonds. First the learned potential PET-MAD-S 1.6 quenched them from the melt at about 70 K/ps, with springs to keep hot anions from pairing. r²SCAN then aged each by keeping whichever of over 100 local disturbances lowered it, and r²SCAN+rVV10 relaxed it to zero stress. Plain r²SCAN then relaxed its atoms once more. Each site is a random O atom of a cell. The film only relaxes about the defect, and isn't melted or annealed with it, so an impurity that was there during growth may be bonded otherwise. Our plane-wave PAW DFT code relaxed each charge at fixed volume and spin, first in r²SCAN (500 eV) from distorted starts and from the neighbouring charges' structures, and then in HSE06 (450 eV) from the best of those, at Γ. Spin–orbit coupling and zero-point motion are left out. Charged cells have Kumagai and Oba's correction, and vertical levels that of Gake et al., both in our own code, with the film's dielectric constants from perturbation theory in r²SCAN, at Γ in one to three of its cells.", "known_error": "In our tests, mostly on vacancies, H and main-group guests in oxides and nitrides, a site's thermodynamic level in HSE06 moved by 0.05 eV in VASP at the same structures (root mean square), by 0.2 in a cell four times as large, and by 0.2 with 60% more starts, which moved a mean of six sites by 0.1. Most hardly moved, and a few by 1 eV or more. Those starts moved HSE06's vertical levels by 0.4 eV, and formation energies in both HSE06 and r²SCAN by 0.2, apart from two sites in Si₃N₄. Where we compared them, HSE06's gaps of such cells lay from about 1.5 eV under measured ones (SiO₂ and AlN) to about 1 over (Nb₂O₅), so whether a level near an edge is in a real film's gap isn't settled.", "check_against_measurements": "In HSE06, eleven vertical levels in amorphous oxides were 0.9 eV from measured absorption, photoemission and detrapping energies (root mean square), which misses our bar of 0.6, though an absorption also has the attraction that these leave out. The error in a change was 1.2 eV, against 2.1 for predicting none. HSE06's thermodynamic levels in two silicate glasses failed against redox potentials in melts: under 80% of pairs were in order, and changes were worse than predicting none. A melt compensates each charge and these cells don't, and the errors follow the defect's charge, by about 1 eV for each unit.", "definitions": "A level is the Fermi level at which two relaxed charges are equal in energy, whatever barrier lies between them. A vertical level keeps the atoms of its first charge, and has no attraction between electron and hole. Each method's edges are its own highest filled and lowest empty levels of the same cell with nothing added. They can be tail states, and they and the film's own traps can lie on the miscoordinated atoms that a fast quench leaves. U is the level at which a charge gains an electron less that at which it loses one. It is given only at sites where every carrier is on or beside the defect, so its mean needn't be the difference of the mean levels. A carrier counts as spread if under about half of it lies in a sphere of 15 atoms' volume. So small a cell can't hold a shallow, hydrogen-like state. A state with no unpaired electron is spin-restricted. Each method has its own state of each charge, which is the lowest that it found, except that one with a spread carrier has to be 0.7 eV lower to count, and one with a carrier trapped elsewhere 0.5 eV. Charges that weren't tried can be lower, as the film itself can trap further carriers. A bond is any contact within 0.45 Å of the covalent radii's sum that no third atom bridges at over 80°. Formation energies have the Fermi level at the method's own valence edge, and exchange atoms with Si and O₂ molecules. They leave out what the glass itself gained, where undoing the defect shows a gain. An atom's spin or share is that in its Voronoi cell.", "charges_tried": ["+2", "+1", "0", "−1", "−2"], "site": "4 of 6", "place_angstrom": [2.44, 0.51, 9.03], "bonds_of_the_O_that_was_there_in_r2scan": "Si at 1.60, La at 2.51, La at 2.67, La at 2.75 Å", "the_host_cells_atoms_by_number_of_bonds_in_r2scan": {"La": {"7": 9, "8": 11}, "O": {"2": 6, "3": 37, "4": 27}, "Si": {"4": 20}}, "structure_before_relaxing_made_from_the_r2scan_host": {"lattice_angstrom": [[11.594, 0.433, 0.045], [0.423, 11.785, 0.27], [0.039, 0.266, 11.547]], "positions_angstrom": {"La1": [11.69, 1.93, 10.13], "La2": [5.4, 6.69, 3.81], "La3": [5.54, 3.78, 9.03], "La4": [1.68, 7.11, 2.46], "La5": [2.42, 5.55, 10.55], "La6": [10.77, 10.12, 4.49], "La7": [8.14, 5.8, 6.64], "La8": [7.86, 1.91, 0.59], "La9": [6.94, 9.87, 1.71], "La10": [2.31, 8.51, 5.87], "La11": [8.22, 9.17, 9.61], "La12": [11.23, 7.42, 8.13], "La13": [4.3, 11.31, -0.35], "La14": [8.88, 5.69, 10.52], "La15": [5.72, 9.76, 6.34], "La16": [11.24, 1.86, 6.17], "La17": [9.52, 6.13, 2.95], "La18": [7.69, 0.69, 6.08], "La19": [2.5, 3.75, 3.77], "La20": [3.79, 1.37, 6.9], "O21": [11.83, 5.57, 4.06], "O22": [1.17, 5.06, 8.59], "O23": [5.04, 6.18, 0.65], "O24": [7.42, 1.89, 9.53], "O25": [5.51, 12.78, 9.32], "O26": [6.96, 2.61, 4.5], "O27": [6.04, 2.8, 6.89], "O28": [5.96, 5.86, 8.06], "O29": [0.39, 9.15, 11.38], "O30": [3.55, 8.46, 3.29], "O31": [6.94, 7.68, 5.48], "O32": [5.33, 1.5, 0.43], "O33": [8.02, 8.3, 3.1], "O34": [1.81, 0.94, 11.66], "O35": [9.4, 1.95, 4.73], "O36": [0.67, 3.67, 10.91], "O37": [2.05, 1.39, 5.09], "O38": [5.17, 3.83, 1.8], "O39": [0.91, 8.43, 4.11], "O40": [6.08, 4.99, 5.26], "O41": [8.93, 7.01, 8.53], "O42": [1.37, 4.0, 6.07], "O43": [10.89, 7.77, 1.8], "O44": [10.59, 5.49, 6.58], "O45": [0.71, 11.15, 8.43], "O46": [10.34, 11.55, 6.72], "O47": [8.82, 4.54, 4.57], "O48": [3.11, 2.29, 1.72], "O49": [8.54, 3.02, 2.39], "O50": [0.53, 2.5, 1.81], "O51": [6.31, 8.57, 8.31], "O52": [4.29, 7.69, 7.0], "O53": [1.46, 4.9, 1.29], "O54": [5.73, 9.53, 3.85], "O55": [9.49, 2.04, 7.83], "O56": [4.49, 10.74, 1.95], "O57": [4.0, 3.8, 10.99], "O58": [3.32, 5.77, 3.69], "O59": [3.26, 3.56, 8.01], "O60": [9.45, 9.68, 0.51], "O61": [6.91, 4.52, 11.41], "O62": [11.02, 10.83, 2.35], "O63": [8.01, 4.22, 8.55], "O64": [0.96, 11.17, 5.2], "O65": [8.16, 10.04, 5.28], "O66": [7.0, 11.34, 10.95], "O67": [9.53, 3.19, 10.31], "O68": [7.12, 7.39, 10.9], "O69": [3.52, 10.73, 4.56], "O70": [10.12, 7.74, 10.82], "O71": [5.87, 11.94, 6.24], "O72": [5.31, 8.88, 0.04], "O73": [7.66, 11.35, 8.43], "O74": [1.63, 0.33, 2.7], "O75": [1.45, 7.59, 9.46], "O76": [4.32, 2.97, 4.97], "O77": [2.56, 7.76, 11.76], "O78": [3.18, 10.48, 7.41], "O79": [0.26, 9.03, 6.87], "O80": [9.88, 0.77, 11.46], "O81": [1.09, 6.57, 6.18], "O82": [2.54, 9.91, 10.04], "O83": [10.27, 9.83, 8.85], "O84": [8.49, 11.58, 1.96], "O85": [7.05, 5.7, 2.22], "O86": [4.61, 7.21, 9.77], "O87": [10.37, 4.9, 1.03], "O88": [0.79, 2.45, 7.99], "O89": [9.53, 7.72, 5.08], "Si90": [0.27, 3.86, 0.87], "Si91": [10.62, 8.49, 0.39], "Si92": [7.01, 12.23, 9.6], "Si93": [9.93, 11.14, 1.26], "Si94": [1.67, 3.8, 7.73], "Si95": [8.14, 8.49, 4.73], "Si96": [11.13, 10.62, 7.77], "Si97": [1.75, 8.6, 10.66], "Si98": [2.35, 10.9, 8.71], "Si99": [4.25, 9.9, 3.3], "Si100": [8.48, 3.08, 3.99], "Si101": [5.8, 3.42, 5.39], "Si102": [5.27, 7.3, 8.23], "Si103": [6.13, 5.0, 1.11], "Si104": [5.52, 7.63, 11.11], "Si105": [1.83, 0.02, 4.26], "Si106": [8.7, 2.83, 8.96], "Si107": [11.91, 5.7, 5.68], "Si108": [1.73, 1.4, 1.53], "Si109": [4.41, 2.76, 0.8], "Si110": [2.44, 0.51, 9.03]}}, "gap_in_hse06_ev": 5.71, "gap_in_r2scan_ev": 4.49, "levels": [{"charges": "+2/+1", "above_valence_edge_in_hse06_ev": 4.37, "below_conduction_edge_in_hse06_ev": 1.34, "above_valence_edge_in_r2scan_ev": 3.3}, {"charges": "+1/0", "above_valence_edge_in_hse06_ev": 3.43, "below_conduction_edge_in_hse06_ev": 2.28, "above_valence_edge_in_r2scan_ev": 2.64}, {"charges": "0/−1", "above_valence_edge_in_hse06_ev": 5.11, "below_conduction_edge_in_hse06_ev": 0.6, "above_valence_edge_in_r2scan_ev": 4.19}, {"charges": "−1/−2", "above_valence_edge_in_hse06_ev": 4.3, "below_conduction_edge_in_hse06_ev": 1.41, "above_valence_edge_in_r2scan_ev": 3.58}, {"charges": "+2/0", "above_valence_edge_in_hse06_ev": 3.9, "below_conduction_edge_in_hse06_ev": 1.81, "above_valence_edge_in_r2scan_ev": 2.97}, {"charges": "0/−2", "above_valence_edge_in_hse06_ev": 4.71, "below_conduction_edge_in_hse06_ev": 1.0, "above_valence_edge_in_r2scan_ev": 3.89}], "vertical_levels": [{"from_charge": "+2", "to_charge": "+1", "above_valence_edge_in_hse06_ev": 5.65, "below_conduction_edge_in_hse06_ev": 0.06}, {"from_charge": "+1", "to_charge": "+2", "above_valence_edge_in_hse06_ev": 1.4, "below_conduction_edge_in_hse06_ev": 4.31}, {"from_charge": "+1", "to_charge": "0", "above_valence_edge_in_hse06_ev": 4.55, "below_conduction_edge_in_hse06_ev": 1.16}, {"from_charge": "0", "to_charge": "+1", "above_valence_edge_in_hse06_ev": 2.37, "below_conduction_edge_in_hse06_ev": 3.35}, {"from_charge": "0", "to_charge": "−1", "above_valence_edge_in_hse06_ev": 6.04, "below_conduction_edge_in_hse06_ev": -0.33, "notes_on_hse06": ["Here it lies within the conduction band."]}, {"from_charge": "−1", "to_charge": "0", "above_valence_edge_in_hse06_ev": 3.64, "below_conduction_edge_in_hse06_ev": 2.07}, {"from_charge": "−1", "to_charge": "−2", "above_valence_edge_in_hse06_ev": 6.1, "below_conduction_edge_in_hse06_ev": -0.39, "notes_on_hse06": ["Here it lies within the conduction band."]}, {"from_charge": "−2", "to_charge": "−1", "above_valence_edge_in_hse06_ev": 3.22, "below_conduction_edge_in_hse06_ev": 2.5}], "u_by_charge_in_hse06_ev": {"+1": -0.94, "0": 1.68, "−1": -0.81}, "gained_by_the_glass_itself_in_hse06_ev": 0.03, "gained_by_the_glass_itself_in_r2scan_ev": 0.02, "states_in_hse06": [{"charge": "+2", "unpaired_electrons": 0, "carriers": "on or beside the defect", "lowest_of_the_charges_tried_at_fermi_levels": "below 3.90 eV", "formation_energy_in_r2scan_ev": 1.5, "correction_included_in_hse06_ev": 0.43, "bonds_of_the_added_Si": "O at 1.71, O at 1.79, Si at 2.39, La at 3.28 Å", "new_bonds_between_anions": ["O25–Si110 at 1.71 Å", "O59–Si110 at 1.79 Å"], "unpaired_electrons_tried_in_either_method": [0, 2], "starts": {"HSE06": 1, "r²SCAN": 15}, "largest_force_ev_per_angstrom": 0.03, "relaxed_positions_of_atoms_that_moved_over_0.15_angstrom": {"La1": [11.07, 1.34, 10.02], "La2": [5.35, 6.74, 4.15], "La3": [5.39, 3.76, 8.46], "La4": [1.68, 7.53, 2.46], "La5": [2.86, 5.71, 10.68], "La6": [10.87, 10.02, 4.73], "La8": [7.99, 2.06, 0.93], "La9": [6.95, 10.12, 1.57], "La10": [2.32, 8.22, 6.37], "La11": [8.42, 9.28, 9.56], "La12": [11.34, 6.98, 8.52], "La13": [3.55, 10.4, 0.41], "La14": [8.62, 5.7, 10.53], "La15": [5.81, 9.68, 6.49], "La16": [11.19, 2.04, 6.31], "La17": [9.99, 5.82, 2.99], "La18": [7.67, 0.54, 5.74], "La19": [2.52, 3.91, 3.27], "La20": [3.79, 1.14, 5.82], "O21": [11.96, 5.23, 4.36], "O22": [2.7, 4.64, 8.64], "O24": [7.06, 1.76, 9.14], "O25": [5.33, 12.22, 8.76], "O26": [6.96, 2.81, 4.17], "O27": [5.87, 2.44, 6.49], "O28": [6.15, 5.92, 8.39], "O29": [0.33, 9.06, 11.2], "O30": [2.73, 9.61, 2.4], "O31": [7.09, 7.72, 5.62], "O32": [5.67, 1.54, 0.6], "O33": [7.17, 8.46, 3.17], "O34": [1.36, 0.46, 11.47], "O35": [9.27, 2.24, 5.07], "O36": [0.45, 5.13, 10.31], "O37": [1.72, 1.88, 4.71], "O38": [4.68, 3.82, 1.6], "O39": [1.16, 8.39, 4.48], "O40": [5.98, 4.92, 5.66], "O42": [1.45, 3.69, 6.49], "O43": [11.01, 7.66, 1.71], "O44": [10.66, 5.19, 6.8], "O45": [0.89, 11.38, 8.07], "O47": [8.73, 4.8, 4.66], "O48": [2.98, 2.08, 0.99], "O49": [9.04, 3.3, 2.6], "O50": [0.44, 2.6, 0.18], "O51": [6.45, 8.6, 8.44], "O52": [4.49, 7.57, 7.12], "O53": [1.35, 4.84, 1.2], "O54": [4.27, 9.07, 4.56], "O55": [9.54, 1.92, 8.07], "O56": [4.95, 10.76, 2.45], "O57": [4.38, 3.68, 10.62], "O58": [3.21, 6.05, 3.49], "O59": [3.26, 2.28, 7.97], "O60": [9.49, 9.69, 0.69], "O61": [7.02, 4.58, 11.87], "O62": [11.13, 10.53, 2.52], "O63": [7.89, 4.08, 8.43], "O64": [0.52, 11.7, 4.82], "O65": [8.28, 10.01, 5.14], "O66": [7.09, 11.13, 10.62], "O67": [9.12, 2.97, 10.41], "O68": [7.18, 7.53, 10.99], "O69": [3.12, 11.47, 4.2], "O70": [9.99, 7.83, 10.78], "O71": [5.92, 11.69, 5.52], "O72": [5.29, 8.84, 0.35], "O73": [7.54, 11.2, 8.04], "O74": [1.02, 1.21, 2.34], "O75": [1.71, 7.52, 9.35], "O76": [4.33, 3.11, 4.54], "O77": [2.66, 8.21, 11.68], "O78": [3.27, 10.39, 7.2], "O79": [0.07, 8.92, 7.28], "O80": [9.88, 0.77, 11.86], "O81": [1.12, 6.27, 6.52], "O82": [2.34, 10.04, 9.78], "O83": [10.36, 10.76, 9.26], "O84": [8.61, 11.58, 2.32], "O85": [6.5, 5.51, 2.66], "O86": [4.67, 7.41, 9.88], "O87": [10.24, 4.97, 0.74], "O88": [0.76, 2.45, 8.61], "O89": [9.48, 7.76, 4.4], "Si90": [0.16, 4.25, 0.23], "Si92": [6.87, 12.0, 9.28], "Si93": [9.99, 11.06, 1.58], "Si94": [1.95, 3.35, 8.04], "Si95": [8.06, 8.51, 4.53], "Si96": [11.12, 10.78, 7.87], "Si97": [1.72, 8.66, 10.46], "Si98": [2.51, 11.06, 8.45], "Si99": [3.82, 10.18, 3.46], "Si100": [8.53, 3.3, 4.1], "Si101": [5.79, 3.41, 5.16], "Si102": [5.43, 7.34, 8.41], "Si103": [5.88, 4.94, 1.32], "Si104": [5.6, 7.68, 11.24], "Si105": [1.32, 0.59, 3.81], "Si106": [8.45, 2.67, 8.96], "Si107": [12.05, 5.36, 5.99], "Si108": [1.46, 1.51, 0.82], "Si109": [4.49, 2.59, 0.47], "Si110": [3.44, 0.98, 9.18]}}, {"charge": "+1", "unpaired_electrons": 1, "carriers": "on or beside the defect", "formation_energy_in_r2scan_ev": 4.8, "correction_included_in_hse06_ev": 0.1, "bonds_of_the_added_Si": "O at 1.72, Si at 2.45, La at 3.10 Å", "new_bonds_between_anions": ["O88–Si110 at 1.72 Å"], "atoms_with_most_spin": [{"atom": "Si110", "spin": 0.59}, {"atom": "La1", "spin": 0.1, "from_the_added_atom_angstrom": 3.1, "bonds": "O at 2.22, O at 2.36, O at 2.48, O at 2.56, O at 2.63, O at 2.90, O at 2.99, Si at 3.10 Å"}], "other_minima": [{"uncorrected_energy_over_this_in_hse06_ev": 0.35, "unpaired_electrons": 1, "carriers": "some trapped elsewhere in the film"}], "unpaired_electrons_tried_in_either_method": [1, 3], "starts": {"HSE06": 2, "r²SCAN": 19}, "largest_force_ev_per_angstrom": 0.013, "relaxed_positions_of_atoms_that_moved_over_0.15_angstrom": {"La1": [11.0, 0.95, 10.56], "La2": [5.52, 6.66, 4.08], "La3": [5.65, 3.37, 8.88], "La4": [1.89, 7.65, 2.54], "La5": [2.67, 5.8, 10.63], "La6": [11.07, 9.86, 5.17], "La7": [8.22, 5.61, 6.77], "La8": [7.72, 1.91, 0.98], "La9": [7.05, 9.59, 1.41], "La10": [2.45, 8.23, 6.61], "La11": [8.45, 9.14, 9.4], "La12": [11.33, 6.91, 8.59], "La13": [4.07, 11.06, 0.29], "La14": [8.71, 5.61, 10.67], "La15": [5.87, 9.65, 6.45], "La16": [11.21, 2.0, 6.33], "La17": [9.77, 6.2, 2.96], "La18": [7.64, 0.55, 5.69], "La19": [2.54, 3.95, 3.5], "La20": [3.92, 1.25, 6.36], "O22": [2.07, 5.28, 8.39], "O23": [4.91, 6.16, 0.48], "O24": [7.5, 1.55, 9.23], "O25": [5.5, 12.64, 9.05], "O26": [6.98, 2.74, 4.16], "O27": [6.18, 2.48, 6.57], "O28": [6.15, 5.67, 8.32], "O29": [0.37, 9.4, 11.27], "O30": [3.03, 9.67, 2.18], "O31": [7.18, 7.61, 5.63], "O32": [5.27, 1.5, 0.24], "O33": [7.69, 8.17, 3.16], "O34": [1.46, 0.42, 11.9], "O35": [9.32, 2.27, 5.06], "O36": [0.29, 5.03, 10.44], "O37": [1.87, 1.76, 5.08], "O38": [4.77, 3.81, 1.62], "O39": [1.57, 8.64, 4.62], "O40": [6.15, 4.92, 5.48], "O41": [9.03, 6.73, 8.69], "O42": [1.77, 4.46, 5.93], "O43": [11.21, 7.87, 1.74], "O44": [10.78, 5.12, 6.66], "O45": [0.9, 10.39, 7.91], "O46": [10.31, 11.65, 6.87], "O47": [8.78, 4.79, 4.52], "O48": [2.9, 2.17, 1.2], "O49": [8.89, 3.08, 2.48], "O50": [0.33, 2.55, 0.45], "O51": [6.56, 8.35, 8.31], "O52": [4.56, 7.43, 6.99], "O54": [4.6, 9.08, 4.37], "O55": [10.1, 2.05, 8.44], "O56": [5.24, 10.8, 2.35], "O57": [4.01, 3.83, 10.68], "O58": [3.35, 6.05, 3.51], "O59": [3.81, 3.5, 7.46], "O60": [9.55, 9.77, 0.86], "O61": [6.82, 4.48, 11.58], "O62": [10.61, 10.53, 3.14], "O63": [8.16, 3.97, 8.61], "O64": [0.73, 11.58, 5.04], "O66": [7.06, 11.03, 10.66], "O67": [9.19, 2.85, 10.72], "O68": [7.12, 7.62, 11.07], "O69": [3.31, 11.46, 4.13], "O70": [10.09, 7.99, 10.85], "O71": [5.9, 11.76, 5.73], "O72": [5.08, 8.87, 0.16], "O73": [7.48, 11.1, 8.07], "O74": [1.06, 1.37, 2.72], "O75": [1.55, 7.92, 9.22], "O76": [4.39, 3.03, 4.66], "O77": [2.48, 7.98, 11.62], "O78": [3.46, 10.44, 7.43], "O79": [-1.17, 8.76, 7.76], "O80": [9.85, 0.83, 12.45], "O81": [0.62, 6.8, 6.34], "O82": [2.5, 10.28, 10.0], "O83": [10.26, 11.12, 9.55], "O84": [8.18, 11.45, 2.28], "O85": [6.67, 5.6, 2.35], "O86": [4.67, 7.33, 9.72], "O87": [10.26, 5.07, 0.96], "O88": [1.44, 2.64, 7.78], "O89": [9.7, 7.81, 4.79], "Si90": [0.15, 4.22, 0.42], "Si91": [10.71, 8.65, 0.43], "Si92": [6.94, 11.97, 9.34], "Si93": [9.72, 11.05, 1.97], "Si94": [2.31, 4.03, 7.44], "Si96": [10.82, 10.74, 8.11], "Si97": [1.74, 8.87, 10.52], "Si98": [2.34, 11.02, 8.46], "Si99": [4.05, 10.21, 3.32], "Si100": [8.55, 3.27, 4.02], "Si101": [5.86, 3.37, 5.22], "Si102": [5.5, 7.12, 8.29], "Si103": [5.86, 4.96, 1.14], "Si105": [1.52, 0.54, 4.06], "Si106": [8.79, 2.6, 9.17], "Si108": [1.39, 1.53, 1.15], "Si109": [4.26, 2.72, 0.48], "Si110": [1.91, 1.54, 9.02]}}, {"charge": "0", "unpaired_electrons": 0, "carriers": "on or beside the defect", "lowest_of_the_charges_tried_at_fermi_levels": "above 3.90 eV and below 4.71 eV", "formation_energy_in_r2scan_ev": 7.44, "bonds_of_the_added_Si": "O at 1.76, Si at 2.33, La at 2.98, La at 3.16, La at 3.36 Å", "new_bonds_between_anions": ["O88–Si110 at 1.76 Å"], "unpaired_electrons_tried_in_either_method": [0, 2], "starts": {"HSE06": 1, "r²SCAN": 21}, "largest_force_ev_per_angstrom": 0.02, "relaxed_positions_of_atoms_that_moved_over_0.15_angstrom": {"La1": [11.04, 0.92, 10.6], "La2": [5.56, 6.6, 4.06], "La3": [5.67, 3.44, 9.01], "La4": [1.86, 7.49, 2.62], "La5": [2.6, 5.8, 10.68], "La6": [11.15, 9.81, 5.2], "La7": [8.22, 5.55, 6.79], "La8": [7.7, 1.83, 0.94], "La9": [6.88, 9.55, 1.53], "La10": [2.37, 8.04, 6.82], "La11": [8.42, 9.09, 9.42], "La12": [11.27, 6.83, 8.65], "La14": [8.74, 5.6, 10.74], "La16": [11.25, 1.93, 6.41], "La17": [9.71, 6.19, 3.01], "La18": [7.68, 0.49, 5.81], "La19": [2.57, 3.85, 3.59], "La20": [3.9, 1.25, 6.56], "O22": [2.01, 5.26, 8.42], "O23": [4.91, 6.18, 0.48], "O24": [7.5, 1.61, 9.48], "O25": [5.54, 12.56, 9.25], "O26": [6.98, 2.63, 4.31], "O27": [6.2, 2.49, 6.73], "O28": [6.18, 5.68, 8.28], "O29": [0.34, 9.35, 11.38], "O30": [2.87, 9.43, 2.29], "O31": [7.17, 7.54, 5.64], "O32": [5.25, 1.57, 0.21], "O33": [7.77, 8.11, 3.2], "O34": [1.66, 0.45, 11.86], "O35": [9.36, 2.17, 5.08], "O36": [0.22, 4.96, 10.51], "O37": [1.96, 1.67, 5.09], "O38": [4.86, 3.84, 1.67], "O39": [1.63, 8.48, 4.78], "O40": [6.17, 4.88, 5.49], "O41": [8.99, 6.7, 8.73], "O42": [1.79, 4.44, 5.97], "O43": [11.15, 7.81, 1.81], "O44": [10.77, 4.95, 6.68], "O45": [0.93, 10.08, 7.8], "O46": [10.37, 11.56, 6.9], "O47": [8.77, 4.69, 4.54], "O48": [2.93, 2.28, 1.35], "O49": [8.78, 2.96, 2.51], "O50": [0.38, 2.51, 0.54], "O51": [6.49, 8.4, 8.26], "O52": [4.55, 7.36, 6.93], "O54": [4.92, 9.12, 4.02], "O55": [10.0, 2.01, 8.43], "O56": [5.01, 10.87, 2.03], "O57": [3.96, 3.86, 10.75], "O58": [3.41, 5.94, 3.55], "O59": [3.85, 3.55, 7.56], "O60": [9.47, 9.68, 0.93], "O61": [6.79, 4.49, 11.5], "O62": [10.49, 10.49, 3.22], "O63": [8.15, 3.98, 8.71], "O64": [0.79, 11.5, 5.07], "O66": [7.08, 11.04, 10.8], "O67": [9.29, 2.91, 10.78], "O68": [7.09, 7.58, 11.01], "O69": [3.35, 11.34, 4.09], "O70": [10.06, 7.94, 10.9], "O71": [5.9, 11.77, 5.92], "O72": [5.06, 8.9, 0.01], "O73": [7.62, 11.17, 8.23], "O74": [1.1, 1.26, 2.74], "O75": [1.46, 7.83, 9.35], "O76": [4.41, 2.98, 4.79], "O77": [2.47, 7.93, 11.67], "O78": [3.47, 10.28, 7.42], "O79": [-1.25, 8.67, 7.82], "O80": [9.78, 0.73, 12.48], "O81": [0.5, 6.7, 6.41], "O82": [2.41, 10.22, 9.97], "O83": [10.41, 11.06, 9.59], "O84": [8.08, 11.39, 2.3], "O85": [6.77, 5.64, 2.25], "O87": [10.26, 4.99, 1.07], "O88": [1.51, 2.58, 7.72], "O89": [9.7, 7.77, 4.89], "Si90": [0.14, 4.16, 0.5], "Si91": [10.66, 8.6, 0.51], "Si92": [7.03, 11.99, 9.49], "Si93": [9.63, 10.98, 2.01], "Si94": [2.32, 4.0, 7.48], "Si96": [10.87, 10.62, 8.13], "Si97": [1.69, 8.84, 10.6], "Si98": [2.29, 10.92, 8.37], "Si99": [4.01, 10.17, 3.12], "Si102": [5.5, 7.12, 8.23], "Si103": [5.9, 5.0, 1.1], "Si105": [1.59, 0.44, 4.08], "Si106": [8.8, 2.63, 9.26], "Si108": [1.49, 1.5, 1.19], "Si109": [4.26, 2.78, 0.55], "Si110": [1.8, 1.32, 8.92]}}, {"charge": "−1", "unpaired_electrons": 1, "carriers": "on or beside the defect", "formation_energy_in_r2scan_ev": 11.64, "correction_included_in_hse06_ev": 0.15, "bonds_of_the_added_Si": "O at 1.95, Si at 2.25, La at 2.97, La at 3.04, La at 3.31 Å", "new_bonds_between_anions": ["O88–Si110 at 1.95 Å"], "atoms_with_most_spin": [{"atom": "Si110", "spin": 0.33}, {"atom": "Si98", "spin": 0.17, "from_the_added_atom_angstrom": 2.3, "bonds": "O at 1.66, O at 1.72, O at 1.79, Si at 2.25 Å"}, {"atom": "O88", "spin": 0.12, "from_the_added_atom_angstrom": 2.0, "bonds": "Si at 1.62, Si at 1.95, La at 2.46 Å"}], "unpaired_electrons_tried_in_either_method": [1], "starts": {"HSE06": 1, "r²SCAN": 20}, "largest_force_ev_per_angstrom": 0.019, "relaxed_positions_of_atoms_that_moved_over_0.15_angstrom": {"La1": [11.11, 1.02, 10.54], "La2": [5.55, 6.65, 4.06], "La3": [5.62, 3.45, 8.96], "La4": [1.82, 7.51, 2.67], "La5": [2.6, 5.78, 10.67], "La6": [11.19, 9.84, 5.21], "La7": [8.22, 5.57, 6.77], "La8": [7.73, 1.84, 0.91], "La9": [6.83, 9.63, 1.56], "La10": [2.37, 8.0, 6.92], "La11": [8.42, 9.12, 9.43], "La12": [11.25, 6.83, 8.65], "La14": [8.72, 5.62, 10.73], "La16": [11.31, 1.98, 6.45], "La17": [9.66, 6.21, 2.99], "La18": [7.72, 0.5, 5.85], "La19": [2.57, 3.9, 3.56], "La20": [3.87, 1.29, 6.5], "O21": [11.79, 5.75, 4.12], "O22": [2.09, 5.44, 8.34], "O23": [4.92, 6.18, 0.46], "O24": [7.5, 1.64, 9.53], "O25": [5.56, 12.6, 9.25], "O26": [6.99, 2.65, 4.3], "O27": [6.19, 2.54, 6.71], "O28": [6.18, 5.7, 8.27], "O29": [0.35, 9.32, 11.44], "O30": [2.8, 9.47, 2.34], "O31": [7.17, 7.57, 5.63], "O32": [5.28, 1.58, 0.23], "O33": [7.73, 8.16, 3.2], "O34": [1.67, 0.47, 11.83], "O35": [9.37, 2.16, 5.08], "O36": [0.25, 4.95, 10.5], "O37": [1.94, 1.77, 5.02], "O38": [4.85, 3.86, 1.67], "O39": [1.67, 8.5, 4.85], "O40": [6.19, 4.91, 5.46], "O41": [8.97, 6.71, 8.71], "O42": [1.79, 4.61, 5.9], "O43": [11.11, 7.8, 1.83], "O44": [10.75, 5.04, 6.63], "O45": [0.98, 10.04, 7.87], "O46": [10.42, 11.54, 6.92], "O48": [2.93, 2.29, 1.35], "O49": [8.8, 2.95, 2.5], "O50": [0.38, 2.5, 0.52], "O51": [6.5, 8.43, 8.26], "O52": [4.57, 7.38, 6.91], "O54": [4.93, 9.17, 3.98], "O55": [9.95, 2.03, 8.4], "O56": [4.95, 10.92, 1.99], "O57": [3.97, 3.86, 10.75], "O58": [3.41, 5.98, 3.52], "O59": [3.8, 3.6, 7.5], "O60": [9.45, 9.68, 0.93], "O61": [6.81, 4.49, 11.52], "O62": [10.53, 10.51, 3.2], "O63": [8.11, 4.01, 8.69], "O64": [0.82, 11.54, 5.09], "O66": [7.07, 11.06, 10.81], "O67": [9.31, 2.98, 10.76], "O68": [7.09, 7.58, 10.99], "O69": [3.36, 11.39, 4.11], "O70": [10.04, 7.93, 10.91], "O71": [5.93, 11.79, 5.94], "O72": [5.07, 8.89, 0.03], "O73": [7.66, 11.22, 8.26], "O74": [1.07, 1.24, 2.7], "O75": [1.41, 7.75, 9.45], "O76": [4.42, 3.03, 4.74], "O78": [3.51, 10.22, 7.47], "O79": [-1.24, 8.69, 7.88], "O80": [9.8, 0.72, 12.4], "O81": [0.42, 6.8, 6.4], "O83": [10.46, 11.1, 9.62], "O84": [8.11, 11.43, 2.3], "O85": [6.77, 5.66, 2.27], "O86": [4.64, 7.29, 9.65], "O87": [10.25, 5.0, 1.05], "O88": [1.32, 2.85, 7.73], "O89": [9.69, 7.82, 4.86], "Si90": [0.13, 4.16, 0.49], "Si91": [10.64, 8.6, 0.52], "Si92": [7.04, 12.02, 9.52], "Si93": [9.66, 10.99, 1.98], "Si94": [2.28, 4.12, 7.43], "Si96": [10.92, 10.62, 8.17], "Si97": [1.7, 8.76, 10.68], "Si98": [2.36, 10.89, 8.46], "Si99": [3.98, 10.22, 3.11], "Si102": [5.51, 7.15, 8.23], "Si103": [5.9, 5.01, 1.11], "Si105": [1.58, 0.49, 4.07], "Si106": [8.79, 2.67, 9.26], "Si108": [1.5, 1.51, 1.18], "Si109": [4.28, 2.78, 0.55], "Si110": [1.84, 1.28, 8.77]}}, {"charge": "−2", "unpaired_electrons": 0, "lowest_of_the_charges_tried_at_fermi_levels": "above 4.71 eV", "formation_energy_in_r2scan_ev": 15.21, "correction_included_in_hse06_ev": 0.52, "bonds_of_the_added_Si": "Si at 2.17, La at 2.95, La at 2.96, La at 3.02, La at 3.30 Å", "unpaired_electrons_tried_in_either_method": [0], "starts": {"HSE06": 1, "r²SCAN": 10}, "largest_force_ev_per_angstrom": 0.035, "relaxed_positions_of_atoms_that_moved_over_0.15_angstrom": {"La1": [11.17, 1.12, 10.41], "La2": [5.56, 6.73, 4.08], "La3": [5.52, 3.42, 8.9], "La4": [1.8, 7.54, 2.67], "La5": [2.66, 5.81, 10.64], "La6": [11.23, 9.97, 5.15], "La7": [8.2, 5.56, 6.74], "La8": [7.74, 1.85, 0.87], "La9": [6.8, 9.71, 1.59], "La10": [2.39, 7.89, 6.88], "La11": [8.46, 9.1, 9.45], "La12": [11.31, 6.65, 8.63], "La13": [4.14, 11.23, -0.41], "La14": [8.71, 5.63, 10.75], "La16": [11.38, 2.33, 6.55], "La17": [9.65, 6.25, 2.98], "La18": [7.78, 0.52, 5.92], "La19": [2.58, 3.99, 3.52], "La20": [3.83, 1.32, 6.34], "O21": [11.84, 5.83, 4.02], "O22": [2.45, 5.72, 8.22], "O23": [4.91, 6.17, 0.4], "O24": [7.49, 1.64, 9.59], "O25": [5.55, 12.61, 9.31], "O26": [6.99, 2.65, 4.29], "O27": [6.11, 2.58, 6.7], "O28": [6.12, 5.67, 8.28], "O29": [0.34, 9.29, 11.46], "O30": [2.75, 9.55, 2.4], "O31": [7.27, 7.59, 5.63], "O32": [5.3, 1.59, 0.29], "O33": [7.71, 8.21, 3.2], "O34": [1.68, 0.51, 11.76], "O35": [9.35, 2.23, 5.14], "O36": [0.36, 5.02, 10.56], "O37": [1.9, 1.93, 4.9], "O38": [4.8, 3.9, 1.67], "O39": [1.62, 8.47, 4.83], "O40": [6.17, 4.94, 5.45], "O41": [9.02, 6.6, 8.72], "O42": [1.78, 4.63, 5.85], "O43": [11.1, 7.8, 1.84], "O44": [10.62, 4.98, 6.32], "O45": [0.99, 9.86, 7.8], "O46": [10.4, 11.46, 6.93], "O47": [8.7, 4.72, 4.43], "O48": [2.93, 2.27, 1.39], "O49": [8.83, 2.88, 2.51], "O50": [0.41, 2.53, 0.5], "O51": [6.56, 8.39, 8.25], "O52": [4.66, 7.38, 6.83], "O54": [4.91, 9.25, 4.01], "O55": [9.88, 2.05, 8.36], "O56": [4.9, 10.97, 2.01], "O57": [3.94, 3.8, 10.75], "O58": [3.45, 6.07, 3.52], "O59": [3.59, 3.48, 7.52], "O60": [9.44, 9.67, 0.92], "O61": [6.81, 4.49, 11.57], "O62": [10.63, 10.61, 3.09], "O63": [8.01, 3.98, 8.62], "O64": [0.8, 11.65, 5.16], "O66": [7.07, 11.06, 10.86], "O67": [9.31, 3.08, 10.7], "O68": [7.09, 7.56, 10.97], "O69": [3.34, 11.48, 4.16], "O70": [10.0, 7.89, 10.96], "O71": [5.98, 11.79, 5.97], "O72": [5.08, 8.89, 0.04], "O73": [7.66, 11.22, 8.31], "O74": [0.99, 1.16, 2.64], "O75": [1.33, 7.68, 9.5], "O76": [4.42, 3.08, 4.69], "O78": [3.54, 10.0, 7.49], "O79": [-1.28, 8.63, 7.95], "O80": [9.78, 0.71, 12.23], "O81": [0.37, 6.73, 6.42], "O83": [10.57, 11.11, 9.61], "O84": [8.16, 11.47, 2.28], "O85": [6.72, 5.72, 2.26], "O86": [4.65, 7.36, 9.62], "O88": [0.82, 3.71, 8.01], "O89": [9.76, 7.91, 4.76], "Si90": [0.19, 4.19, 0.53], "Si91": [10.62, 8.58, 0.53], "Si92": [7.03, 12.02, 9.57], "Si93": [9.69, 11.03, 1.9], "Si94": [2.2, 4.29, 7.47], "Si96": [10.94, 10.55, 8.16], "Si98": [2.35, 10.7, 8.42], "Si99": [3.94, 10.29, 3.15], "Si102": [5.52, 7.15, 8.2], "Si103": [5.87, 5.03, 1.11], "Si105": [1.53, 0.57, 4.07], "Si106": [8.73, 2.69, 9.23], "Si108": [1.49, 1.51, 1.16], "Si109": [4.28, 2.77, 0.58], "Si110": [1.86, 1.05, 8.53]}}]}